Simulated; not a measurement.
{"formula": "NaTlCaF6", "space_group": "P4_2nm", "property": "orbital make-up of the electronic states", "method": {"name": "r²SCAN, with Löwdin's projections of the states", "program": "our DFT code", "known_error": "In our tests on 61 crystals, our DFT code and VASP agreed within 0.05 eV on a centre and 1 point on a share nine times in ten, but another choice of orbitals often changes a share by 10 to 60% of itself, and typically moves a centre by 0.1 eV, or by 0.3 for an early metal's d and 0.7 for a metal's p."}, "notes": ["Our DFT code projects the states on free atoms' orbitals, made orthogonal by Löwdin's method, and our own script averages over energy, so counts and shares are approximate.", "A shell's centre is the mean energy of the middle 80% of its filled states, over all its element's atoms, and its marks are the means around their 10% and 90% points. Its count includes its share of the bonds, so a formally empty shell has one too.", "What a shell has below the lowest energy that is counted, as in the 2s bands of N, O and F, is left out, so its count can be short.", "Energies are from the valence-band top, and states are counted down to −12 eV, or −17 for Tl 6s. A shell may have gaps between its marks, so its centre is a mean and needn't be a level. Weight in a distant band can pull a mark far out, and the centre too.", "The shares of the highest filled and the lowest empty state are means over any states that are degenerate with them. Those within 0.3 eV can differ, since a flatter band nearby can outweigh that state.", "The rest of the states lies in shells that aren't named, such as most elements' outer s, or in no orbital, as between the atoms. Most metals' empty p shells aren't projected on, so their neighbours' counts and shares take in part of that weight.", "The empty d shell of Ca is projected on for the shares, and not for the counts.", "The d shell of Ca is wide enough to take in part of the neighbours' states, so its weight in the filled states can be too high.", "These states are calculated without spin–orbit coupling, which would split Tl 6p.", "The remaining notes are on the crystal's structure and ground state.", "The gap of a halide in r²SCAN is typically 25 to 35% too narrow, by our tests."], "values": {"filled_shells": {"Tl 6s": {"electrons_per_atom": 0.6, "centre_eV": -4.12, "lower_mark_eV": -4.2, "upper_mark_eV": -4.1}, "Tl 6p": {"electrons_per_atom": 0.5, "centre_eV": -2.04, "lower_mark_eV": -2.4, "upper_mark_eV": -1.3}, "F 2p": {"electrons_per_atom": 5.7, "centre_eV": -1.04, "lower_mark_eV": -2.6, "upper_mark_eV": -0.3}}, "shares_within_0.3_eV_of_the_valence_band_top_percent": {"F 2p": 90, "Ca 3d": 1, "the rest": 9}, "shares_within_0.3_eV_of_the_conduction_band_bottom_percent": {"Tl 6s": 44, "F 2p": 25, "the rest": 31}, "shares_of_the_highest_filled_state_percent": {"F 2p": 90, "the rest": 10}, "shares_of_the_lowest_empty_state_percent": {"Tl 6s": 41, "F 2p": 23, "the rest": 37}}, "structure": {"cell": {"a": 5.136, "c": 10.554}, "sites": [["Na", "2a", 0, 0, 0], ["Tl", "2a", 0, 0, 0.3342], ["Ca", "2a", 0, 0, 0.6674], ["F", "4c", 0.1887, 0.1887, 0.4948], ["F", "4c", 0.192, 0.192, 0.1757], ["F", "4c", 0.2014, 0.2014, 0.83]], "relaxed_in": "r²SCAN", "starting_structure": "a calculated one from the Alexandria database"}, "ground_state": {"method": "r²SCAN", "program": "our DFT code", "energy_above_hull_meV_per_atom": 40, "magnetic_order": "none"}, "notes_on_the_results": {"notes": ["The remaining notes are on the crystal's structure and ground state.", "The crystal lies 40 meV per atom above another structure of this formula, one built by analogy with a form of NaCaLaF₆, in space group P3."]}, "run_times": {"this_property": ["Our DFT code, r²SCAN single point with density of states, 2 runs (18 atoms, 75 k-points, 726-point k-mesh for the density of states): 13 to 14 s each on 16 vCPUs (AMD EPYC).", "Of these, the runs added for the analysis of the shells (methods run: r²SCAN) used 3.7 vCPU-minutes.", "Of these, the runs added for the analysis of the band edges (methods run: r²SCAN) used 3.5 vCPU-minutes.", "A calculation may also rest on runs that weren't added for it."]}}